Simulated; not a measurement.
{"formula": "K3TlPu2S6", "space_group": "C2/m", "property": "relaxed structure and formation energy", "method": {"name": "r²SCAN+rVV10", "program": "dft", "known_error": "On compounds of Pa to Cm in our tests, with or without rVV10, it missed over 50 measured formation enthalpies by 0.07 to 0.08 eV per atom and 147 volumes by 2.2% on average."}, "notes": ["A learned potential took the relaxation's first steps, and DFT finished it. No distortion of lower symmetry was looked for, except any that an order of spins or orbitals brings, so the crystal may be unstable against one.", "The values with spin–orbit coupling rest on a further run, with no atom moved and the spins started along c. All the others leave it out. With Pa to Cm we haven't tested the coupling's effect on the formation energy against measurement, and it can differ much between functionals and between programs.", "The hull is built from a list of measured and predicted phases of these elements, in the same method. Most of those were relaxed by a learned potential and then loosely by DFT, which in a few left the potential's cell as it was.", "In our tests the cohesive energies of Th to Cm missed by up to 1 eV per atom.", "Without spin–orbit coupling, which lowers free atoms of Tl, Pb, Bi and Po, the cohesive energy is too high.", "The density takes Pu's mass number as 244.", "A label such as K1 counts that element's sites, in the structure's order.", "Our list of phases has no other structure of this formula, so none was compared.", "A partly filled 5f shell has several states in r²SCAN, and a calculation can end in one that is up to 0.1 eV per atom above the lowest, with another gap and another ranking of the magnetic orders.", "The moments on plutonium are the spins alone, without the orbital moment, which opposes the spin and is usually as large or larger. The real moments on plutonium, and their order, may be quite different, or they may vanish. With five 5f electrons plutonium's real moment is about 1 μB at most, and with six it is zero, so a larger spin here doesn't mean a larger real moment.", "Plutonium has no stable isotope, so this crystal is radioactive.", "r²SCAN+rVV10 can choose the wrong magnetic order, or give one to a crystal that really has none."], "caution": "Some of these results are doubtful; see the notes after them.", "values": {"formation_energy_eV_per_atom": -1.578, "energy_above_hull_meV_per_atom": 14, "cohesive_energy_eV_per_atom": 4.16, "band_gap_eV": 0.27, "gap_is_direct": false, "least_direct_gap_eV": 0.29, "density_g_per_cm3": 5.11, "volume_Å3_per_atom": 27.16, "magnetic_order": "ferromagnetic", "kind_of_order_is_decided_in_this_method": false, "net_moment_μB_per_formula_unit": 8.0, "formation_energy_with_spin_orbit_eV_per_atom": -1.581, "band_gap_with_spin_orbit_eV": 0.31, "dimensions_of_bonding": 3, "is_polar": false, "nearest_neighbours_Å": {"Pu–S": 2.71, "K–S": 3.01, "Tl–S": 3.07}, "neighbours": {"K1": "6 S (2 at 3.01 and 4 at 3.31 Å) [KS₆ octahedron, angles 77 to 103°]", "K2": "6 S (2 at 3.08, 2 at 3.21 and 2 at 3.35 Å) [KS₆ octahedron, angles 75 to 108°]", "Tl": "6 S (2 at 3.07 and 4 at 3.12 Å) [TlS₆ octahedron, angles 81 to 99°]", "Pu": "6 S (2 at 2.71 and 4 at 2.72 Å) [PuS₆ octahedron, angles 78 to 97°]", "S1": "2 Pu at 2.72 Å (102° apart), 3 K (1 at 3.01 and 2 at 3.21 Å) and 1 Tl at 3.07 Å", "S2": "2 Pu at 2.71 and 2.72 Å (100° apart), 3 K (1 at 3.08, 1 at 3.31 and 1 at 3.35 Å) and 1 Tl at 3.12 Å"}, "shortest_distances_of_other_pairs_Å": {"K–K": 3.8}, "lowest_mixture_of_other_formulas": [{"formula": "K2PuS3", "space_group": "C2/m", "share_of_atoms": 0.667, "formation_energy_eV_per_atom": -1.732, "structure_is_from": "Alexandria"}, {"formula": "Tl4PuS4", "space_group": "C2/m", "share_of_atoms": 0.188, "formation_energy_eV_per_atom": -0.936, "structure_is_from": "Alexandria"}, {"formula": "KPuS2", "space_group": "R-3m", "share_of_atoms": 0.083, "formation_energy_eV_per_atom": -1.972, "structure_is_by_analogy": true}, {"formula": "KPu2S6", "space_group": "Immm", "share_of_atoms": 0.062, "formation_energy_eV_per_atom": -1.563, "structure_is_by_analogy": true}], "energy_above_that_mixture_meV_per_atom": 14}, "structure": {"cell": {"a": 7.243, "b": 12.593, "c": 7.558, "beta": 108.97}, "sites": [["K", "2a", 0, 0, 0], ["K", "4g", 0, 0.3493, 0], ["Tl", "2d", 0, 0.5, 0.5], ["Pu", "4h", 0, 0.1685, 0.5], ["S", "4i", 0.1943, 0, 0.7026], ["S", "8j", 0.2409, 0.1881, 0.2902]], "relaxed_in": "r²SCAN+rVV10", "before_relaxation": {"source": "a calculated one from the Alexandria database", "space_group": "C2/m", "cell": {"a": 7.29, "b": 12.6, "c": 7.678, "beta": 108.76}, "sites": [["K", "2a", 0, 0, 0], ["K", "4g", 0, 0.3463, 0], ["Tl", "2d", 0, 0.5, 0.5], ["Pu", "4h", 0, 0.1677, 0.5], ["S", "4i", 0.1931, 0, 0.7014], ["S", "8j", 0.2416, 0.1885, 0.2961]]}}, "notes_on_the_results": {"notes": ["Through its 6 S, Tl shares edges with 6 Pu. Through its 6 S, Pu shares edges with 3 Tl and 3 Pu. That count leaves out K.", "The formation energy is relative to bcc K, hcp Tl, distorted δ-Pu (not its usual form, antiferromagnetic in r²SCAN+rVV10, unlike the real metal) and orthorhombic S₈.", "The magnetic order is undecided, since the lowest states are too close to rank with confidence.", "The band gap is indirect, from a point near k = (0, 0.42, 0.5) to Γ. Both edges of the gap belong to the majority spin. The least direct gap within one spin lies at a point near k = (0, 0.39, 0.5). r²SCAN puts the filled 5f levels of plutonium too high and the empty ones too low, so the real gap may be much wider than r²SCAN's. Here k is in the reciprocal axes of the conventional cell.", "Spin–orbit coupling changes the gap by at most a third, and on average narrows the direct gaps by under a third of the least one, so the bands are taken not to be inverted by it."]}, "run_times": {"relaxation_and_ground_state": ["The learned potential PET-OMat, first guess at the structure, which DFT may not use (12 atoms): 14 s on 4 vCPUs (AMD EPYC).", "r²SCAN+rVV10 single point, 4 runs (12 atoms, spin-polarised): from 62 s (36 k-points, light settings) to 2.4 min (30 k-points) on 4 vCPUs (Intel Xeon), summing to 5.9 min.", "r²SCAN+rVV10 single point, 11 runs (spin-polarised): from 23 s (24 atoms, 20 k-points, light settings) to 3.2 min (48 atoms, 16 k-points, light settings) on 16 vCPUs, summing to 13 min.", "r²SCAN+rVV10 relaxation, 4 runs (spin-polarised): from 88 s (12 atoms, 5×5×5 k-mesh, 2 steps) to 2.2 min (12 atoms, 120 k-points, 2 steps) on 16 vCPUs, summing to 6.8 min.", "r²SCAN+rVV10 single point with band energies, 3 runs (12 atoms, spin-polarised): from 38 s (36 k-points, bands at 20 k-points) to 1.7 min (120 k-points, bands at 130 k-points) on 16 vCPUs (Intel Xeon), summing to 3.8 min.", "r²SCAN+rVV10+SOC single point with band energies, 2 runs (12 atoms, 36 k-points): 4.7 min (bands at 20 k-points) and 5.0 min (with a search for the band edges over many further k-points) on 16 vCPUs.", "Together these used 9.3 vCPU-hours."]}}